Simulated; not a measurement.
{"formula": "Ag2CdSiSe2S2", "space_group": "Fmm2", "property": "Seebeck coefficient against doping and temperature", "of": {"carriers": "electrons"}, "method": {"name": "Boltzmann equation at a constant relaxation time, on HSE06's bands with spin–orbit coupling, as our own script fitted them to its levels and r²SCAN's", "program": "The DFT code and BoltzTraP2 26.3.1", "known_error": "In our tests on 16 doped crystals with gaps under 1 eV in r²SCAN, it missed 66 measured coefficients by 20 μV/K in the median, and nine in ten by under 70."}, "notes": ["BoltzTraP2 interpolated the bands from 227 k-points that symmetry leaves distinct, and misses further points near the edges by about 1 meV.", "Each mass is that of one parabolic band with as many electrons and the same conductivity or Seebeck coefficient.", "The values without an axis are for grains of all orientations side by side.", "While one sign of carrier conducts, the coefficient depends on how the relaxation time changes with energy, and not on its length. The second set of values has scattering in proportion to the density of states, which in doped crystals missed measurements by more, nearly always falling short, and sometimes had the wrong sign.", "The highest power factor is sought among the dopings of 10¹⁷ to 10²¹ per cm³ that give the coefficient the carriers' own sign, and leave the Fermi level within 0.5 eV of the gap.", "Doping only moves the Fermi level in the static crystal's bands, which is crude at 10²¹ per cm³. Phonon drag and polarons are left out, and whether the crystal can be so doped or so heated isn't calculated.", "The remaining notes are on the crystal's structure and ground state.", "r²SCAN puts Cu's and Ag's filled d levels too high, so such a compound's gap is typically 0.6 to 1.1 eV too narrow, and can close."], "caution": "Some of these results are doubtful; see the notes after them.", "values": {"net_doping_per_cm3": [1e+18, 1e+19, 1e+20, 1e+21], "seebeck_coefficient_microvolt_per_K": {"300 K": [-278, -109, -29, null], "600 K": [-368, -182, -58, null], "900 K": [-424, -232, -85, null]}, "seebeck_coefficient_with_scattering_by_density_of_states_microvolt_per_K": {"300 K": [-228, -73, -11, null], "600 K": [-314, -133, -23, null], "900 K": [-365, -176, -38, null]}, "seebeck_coefficient_by_axis_microvolt_per_K": {"a": {"300 K": [-277, -109, -29, null], "600 K": [-367, -182, -58, null], "900 K": [-423, -232, -86, null]}, "b": {"300 K": [-278, -109, -29, null], "600 K": [-368, -182, -58, null], "900 K": [-423, -232, -85, null]}, "c": {"300 K": [-278, -110, -29, null], "600 K": [-368, -182, -58, null], "900 K": [-424, -233, -85, null]}}, "conductivity_over_relaxation_time_1e18_per_ohm_m_s": {"300 K": [0.15, 1.4, 11, null], "600 K": [0.14, 1.3, 11, null], "900 K": [0.13, 1.3, 10, null]}, "conductivity_over_relaxation_time_by_axis_1e18_per_ohm_m_s": {"a": {"300 K": [0.15, 1.4, 11, null], "600 K": [0.14, 1.3, 11, null], "900 K": [0.13, 1.2, 10, null]}, "b": {"300 K": [0.17, 1.6, 12, null], "600 K": [0.16, 1.5, 12, null], "900 K": [0.15, 1.4, 12, null]}, "c": {"300 K": [0.13, 1.2, 9.6, null], "600 K": [0.12, 1.2, 9.4, null], "900 K": [0.11, 1.1, 9.1, null]}}, "undoped_seebeck_coefficient_microvolt_per_K": {"900 K": -579}, "undoped_seebeck_coefficient_with_scattering_by_density_of_states_microvolt_per_K": {"900 K": -852}, "undoped_seebeck_coefficient_by_axis_microvolt_per_K": {"a": {"900 K": -248}, "b": {"900 K": -749}, "c": {"900 K": -880}}, "undoped_conductivity_over_relaxation_time_1e18_per_ohm_m_s": {"900 K": 0.00045}, "undoped_conductivity_over_relaxation_time_by_axis_1e18_per_ohm_m_s": {"a": {"900 K": 0.00055}, "b": {"900 K": 0.00047}, "c": {"900 K": 0.00034}}, "undoped_carriers_of_each_sign_per_cm3": {"900 K": 2900000000000000.0}, "fermi_level_above_the_conduction_band_bottom_eV": {"300 K": [-0.01, 0.08, 0.36, null], "600 K": [-0.09, 0.05, 0.35, null], "900 K": [-0.19, 0.01, 0.34, null]}, "conductivity_mass_in_electron_masses": {"300 K": [0.19, 0.2, 0.26, null], "600 K": [0.2, 0.21, 0.26, null], "900 K": [0.22, 0.22, 0.27, null]}, "seebeck_mass_in_electron_masses": {"300 K": [0.18, 0.19, 0.21, null], "600 K": [0.19, 0.19, 0.21, null], "900 K": [0.19, 0.2, 0.22, null]}, "highest_power_factor_over_relaxation_time_1e10_W_per_m_K2_s": {"300 K": 1.7, "600 K": 4.7, "900 K": 8.4}, "doping_at_that_power_factor_per_cm3": {"300 K": 7e+18, "600 K": 2e+19, "900 K": 4e+19}, "seebeck_coefficient_at_that_power_factor_microvolt_per_K": {"300 K": -135, "600 K": -135, "900 K": -137}, "gap_of_these_bands_eV": 1.54}, "structure": {"cell": {"a": 7.944, "b": 8.165, "c": 11.811}, "sites": [["Ag", "8b", 0.25, 0.25, 0], ["Cd", "4a", 0, 0, 0.2357], ["Si", "4a", 0, 0, 0.7329], ["Se", "8c", 0, 0.2212, 0.8516], ["S", "8d", 0.2168, 0, 0.6246]], "relaxed_in": "r²SCAN", "starting_structure": "a calculated one from the Open Quantum Materials Database"}, "ground_state": {"method": "r²SCAN", "program": "dft", "energy_above_hull_meV_per_atom": 38, "magnetic_order": "none"}, "notes_on_the_results": {"notes": ["The bands are r²SCAN's, corrected by a fit to HSE06's own levels at 38 k-points. Near the edges the fit misses a point that is left out of it by about 2 meV, on average.", "The bands have a gap of 1.54 eV, against a gap of 0.95 eV in r²SCAN with spin–orbit coupling.", "Within 0.3 eV of their bottom, the conduction bands have minima at Γ (one valley).", "The undoped values hang on the gap, and the coefficient above all on the assumption that electrons and holes have the same relaxation time. At 900 K they hold only for a perfect crystal, since a real one's defects can outnumber so few carriers. At 900 K the coefficient can be tens of μV/K off, since the sums count no state over 18 kT from the Fermi level. At 300 and 600 K the gap is too wide for the sums to give them.", "A null Seebeck coefficient at one doping is where the Fermi level would lie over 0.5 eV beyond the gap, which wasn't calculated."]}, "run_times": {"this_property": ["r²SCAN+SOC single point with band energies, 6 runs (8 atoms, 96 k-points): from 10 s (bands at 8 k-points) to 36 s (bands at 131 k-points) on 16 vCPUs (AMD EPYC), summing to 2.0 min.", "Gaussian-process model of a hybrid's correction to the bands, 3 runs: 1 to 2 s each on 4 vCPUs (AMD EPYC), summing to 4 s.", "HSE06+SOC single point with band energies, 2 runs (8 atoms, 3×3×3 k-mesh, light settings): 1.7 min (bands at 12 k-points) and 2.1 min (bands at 18 k-points) on 16 vCPUs (AMD EPYC).", "BoltzTraP2, band interpolation and Boltzmann transport (8 atoms, 8 bands, 227 irreducible k-points): 12 s on 4 vCPUs (AMD EPYC).", "BoltzTraP2, band interpolation and search for valleys (8 atoms, 8 bands, 227 irreducible k-points): 11 s on 4 vCPUs (AMD EPYC).", "Together these used 95 vCPU-minutes."]}}